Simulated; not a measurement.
{"defect": "a vacancy of N", "passivant": "Cl", "place": "1.4 Å into the Al₀.₂₅Ga₀.₇₅N from interface 1, the metal face, (0001), of Al₀.₂₅Ga₀.₇₅N under Si₃N₄", "stack": "Si₃N₄ on the polar faces of Al₀.₂₅Ga₀.₇₅N", "series": ["the passivants of one N vacancy (at N133, a vacancy of N) in a stack of Si₃N₄ on the polar faces of Al₀.₂₅Ga₀.₇₅N, by the passivant", "Cl, at the vacancy that N133 leaves in a stack of Si₃N₄ on the polar faces of Al₀.₂₅Ga₀.₇₅N, and in stacks of the same bonding, by the channel's share of Al"], "model": "The clean cell has 292 atoms and is 11.5 × 11.5 Å in the plane. It repeats 12 Å of Al₀.₂₅Ga₀.₇₅N and 11 Å of amorphous Si₃N₄, with no vacuum. In the plane the Al₀.₂₅Ga₀.₇₅N has r²SCAN's lattice constant of GaN (a = 3.184 Å). About a quarter of each plane's cations are Al, at random, but its band edges are an ordered alloy's. The film is one small network of about 3.0 g/cm³, which stands in for the glass. 10% of its atoms are H, which its band edges and permittivity leave out. Interface 1 has ten Ga–N and three Al–N bonds to the film. Interface 2 has seven N–Si bonds to the film, with three threefold N atoms left unbonded to it. Both faces' bonding was chosen by counting electrons, to fill every bond and to offset the crystal's polarisation. In r²SCAN the highest filled level, which lies mostly on N in the film, is 0.5 eV over the channel's valence edge. The cell has one twofold N atom, five fourfold N atoms and one fivefold Si atom. The cell has the bonds of a model of Si₃N₄ on the polar faces of GaN. That is one of 48 networks that were annealed by switching bonds under a model of springs, with 21 H atoms on chosen sorts of site. The learned potential PET-MAD relaxed the lowest, and r²SCAN chose among eight for a low energy, a clean gap, a small field in the channel and a usual density. The cell was aged until 47 anneals and pushes with PET-MAD proposed nothing that r²SCAN put 0.01 eV lower. r²SCAN then relaxed its atoms and its period. A real interface has many local structures, and this is only one.", "method": "Plane-wave PAW DFT in our DFT code, with waves that fade out about a cutoff of 510 eV and end at 561, the one k-point (¼, ¼, ¼) and 0.01 eV of Gaussian smearing. The meta-GGA r²SCAN and the screened hybrid HSE06 each relaxed all the atoms, at a fixed lattice. The learned potential PET-MAD, which knows no charge, relaxed 86 starts of the bare defect and 52 with the passivant, and proposed their forms. Rough neutral single points, and then the relaxed states' orbitals, suggested which charges could be stable with the Fermi level between about 0.0 and 5.2 eV on HSE06's scale below. No charge past ±4 was tried, nor past ±2 in a cell that differs from the clean one only by an O atom or an added H. r²SCAN relaxed the likeliest forms, and any that were built by rule, with the charge +3, +2, +1, 0, −1, −2, −3 or −4 when bare and +2 or 0 with the passivant. In each charge that the bare defect or the passivated one held, it also relaxed any new form among the lowest two that another learned potential found from those forms and 32 or more distortions. For the bare and the passivated defect that search had two rounds, whose starts and forms are counted together, repeats included. The second had more and other distortions, and handed up to twice as many forms to r²SCAN. HSE06 relaxed the lowest of them, and further starts. Each charge's lowest state was then solved again with a free spin and a search for lower electronic states. A charge counts only if it stays at the defect, and its periodic images are removed by this study's own solution of Komsa and Pasquarello's model for layered dielectrics. The single points are only of the charges that HSE06 holds. So small a cell can't show a shallow level. A layer's band edges are calculated apart, in the same functional on a k-mesh, and lined up by the potential at its inner atoms. They are the bulk material's, and lack a thin layer's confinement, though a monolayer's are those of the lone sheet. A crystal's have r²SCAN's shift from spin–orbit coupling, which nothing else has, and a glass's lie in the tails of its bands. No energy has vibrations or temperature.", "known_errors": "Against 10 measured activation energies of H₂'s reaction with dangling bonds and of the H's loss, with zero-point terms, HSE06 was 0.35 eV off on average (16% of their size). That missed our marks, but beat predicting no change between like cases. The others' mean misses were: HISS 0.36 eV (17%), r²SCAN 0.39 eV (18%). At the Si and Ge of a channel, its barriers counted from H₂ in the gas were on average 0.33 eV too low (21%), and its energies to free an H atom 0.48 eV too high (18%). Some of the measured barriers count from H₂ dissolved in the oxide, which could move that first error by 0.1 eV (6%) either way. Those are all in Si, SiGe, SiC or SiO₂, and no other material's, passivant's or step's energy was checked. r²SCAN's anharmonic X–H stretches were on average 2.6% from 12 measured ones, some of them on free surfaces. That failed our check, as it did no better between like cases than predicting no change. Against 10 measured levels of dangling bonds at Si and SiC under SiO₂, HSE06 was 0.58 eV off on average (28% of the gap). That failed our check, as it did no better between like cases than predicting no change. On Si its +1/0 levels were on average 0.31 eV too low (28%), and its 0/−1 levels 0.13 eV too high (12%). On SiC those of a C adatom over a second-layer C, which may not be the measured centre, were 2.01 eV too high (62%). On the hollow site, which was tried afterwards, its +1/0 level was 0.43 eV too low (13%), and its 0/−1 level 0.92 eV too high (28%). Against 46 measured levels of main-group defects in bulk crystals, placed in the middle of such stacks' channels, HSE06 gave a value for 43, and was 0.13 eV off on average (7% of the gap). That missed our marks, but beat predicting no change between like cases. Against 24 measured levels of transition metals placed likewise, HSE06 was 0.18 eV off on average (13% of the gap). That passed our check. Against 9 measured levels in insulators, which are less surely assigned, HSE06 gave a value for 7, and was 0.54 eV off on average (8% of the insulator's calculated gap), mostly too low. That missed our marks, but beat predicting no change between like cases. Against 36 measured valence offsets at insulators, HSE06 was 0.73 eV off on average (36% of their size), mostly too low. That missed our marks, but beat predicting no change between like cases. HSE06's isotropic hyperfine couplings were a median of 22% from 9 measured ones. That missed our marks, but beat predicting no change between like cases. This stack's HSE06 barrier for holes from Al₀.₂₅Ga₀.₇₅N into amorphous Si₃N₄, at its (0001) face, is 0.83 eV (19% of the latter layer's calculated gap) under one laboratory's measurement. This stack's HSE06 barrier for electrons from Al₀.₂₅Ga₀.₇₅N into amorphous Si₃N₄, at its (0001) face, is 0.70 eV (94%) over one laboratory's measurement. At the nitride's K centre (a dangling bond on Si with three N behind it), HSE06 had the neutral's spin on that Si, as measured, at 6 of 6 sites, and the measured negative U at 2 of 6 sites (with no value at 1). The mean of its two levels was 1.22 eV too low (27% of the gap). This is no independent check. A 4×4 k-mesh moved r²SCAN's formation energies of seven defects by up to 0.03 eV (about 1%) in a stack on Si that is 12 Å wide, and a Si vacancy's by 0.18 eV (about 5%) in one of 11 Å. The search for forms had one round unless the method says two, and it can miss a lower one, above all in a glass. After one round, a harder search put some charge over 0.1 eV lower in r²SCAN in 18 of 70 random defects, by 0.55 eV on average (19% of those formation energies) and up to 1.3. After two, a third round did so in 8 of 50 others, by 0.47 eV on average (23% of those formation energies) and up to 1.0. A state with fewer than two unpaired electrons had our DFT code's light search for lower electronic states, and its standard one lowered none of 180 such states. In 139 defects, VASP's r²SCAN levels on the same structures differed by 0.02 eV on average (0.8% of the first layer's HSE06 gap). In 73 cases drawn at random, a wider search from another seed found a passivated form over 0.1 eV lower in r²SCAN for 21, by up to 3.44 eV (74% of its binding energy). In 69 cases, VASP's r²SCAN binding energy on the same structures differed by 0.03 eV on average (0.5%).", "notes": ["In HSE06 the valence band of amorphous Si₃N₄ reaches into the gap of Al₀.₂₅Ga₀.₇₅N, to 0.75 eV, so a level or a Fermi level under that lies in that band.", "With the passivant: None of the other charges that were tried gave HSE06 a deep level in that range. This cell can't show a shallow level."], "conventions": "Edges, levels and orbitals count from each functional's own valence edge of Al₀.₂₅Ga₀.₇₅N, where that layer comes nearest to the bare defect. A built-in field makes that edge vary with depth, which moves any energy that changes the charge. A binding energy is what it takes to remove the passivant, and a reaction energy is negative where passivation gives energy off. An energy at an edge or at mid-gap has the Fermi level there in Al₀.₂₅Ga₀.₇₅N, and each defect in its lowest held charge. Atoms keep their numbers in the clean stack, added ones follow those, and z runs across the layers. Each near atom is at its periodic image nearest the defect, so a bond may cross the cell's edge. An IAO charge is an atom's charge in our DFT code's intrinsic atomic orbitals.", "band_edges_eV": {"HSE06": {"Al₀.₂₅Ga₀.₇₅N": {"valence": 0.0, "conduction": 3.72}, "amorphous Si₃N₄": {"valence": 0.75, "conduction": 5.2}}, "HISS": {"Al₀.₂₅Ga₀.₇₅N": {"valence": 0.0, "conduction": 4.6}, "amorphous Si₃N₄": {"valence": 0.68, "conduction": 5.96}}, "TASK": {"Al₀.₂₅Ga₀.₇₅N": {"valence": 0.0, "conduction": 3.68}, "amorphous Si₃N₄": {"valence": 0.84, "conduction": 5.36}}, "r²SCAN": {"Al₀.₂₅Ga₀.₇₅N": {"valence": 0.0, "conduction": 2.9}, "amorphous Si₃N₄": {"valence": 0.81, "conduction": 4.36}}, "G₀W₀ from HSE06, in the bulk crystal, on HSE06's scale, with no like correction to the defect's levels": {"known_error": "G₀W₀'s edges aren't shown to be better than the hybrids'. It has no vertex terms or vibrations, its gap of Si is 1.41 eV, or 26% over the 1.12 measured at room temperature, and a start from r²SCAN made seven crystals' gaps 6 to 15% narrower.", "Al₀.₂₅Ga₀.₇₅N": {"valence": -0.83, "conduction": 3.66}}}, "binding_energy_eV": {"against a free Cl atom": {"with both in charge +2": {"HSE06": 3.52, "HISS": 3.79, "r²SCAN": 3.67}, "at the valence edge": {"HSE06": 2.77, "HISS": 2.61, "r²SCAN": 3.54}, "at mid-gap": {"HSE06": 2.21, "HISS": 2.48, "r²SCAN": 2.26}, "at the conduction edge": {"HSE06": -0.35, "HISS": -1.2, "r²SCAN": 0.51}}}, "reaction_energy_at_mid-gap_eV": {"exchanging atoms with Cl₂ molecules": {"HSE06": -0.91, "HISS": -1.27, "r²SCAN": -0.96}, "from HCl, giving off 1/2 H₂": {"HSE06": 0.07, "HISS": -0.25, "r²SCAN": 0.01}}, "effect on the gap of Al₀.₂₅Ga₀.₇₅N": {"bare, it has a deep level in the gap; with the passivant, it has the charge +2 across the gap, as a fixed charge or an ionised donor": ["HSE06", "HISS", "r²SCAN"]}, "lowest_held_charges_as_the_Fermi_level_rises_through_that_gap": {"bare": {"HSE06": ["+3", "+1", "0", "−1"], "HISS": ["+3", "+1", "0", "−1"], "TASK": ["+3", "+1", "0", "−1"], "r²SCAN": ["+3", "+1", "0"]}, "passivated": {"HSE06": ["+2"], "HISS": ["+2"], "r²SCAN": ["+2"]}}, "charge_transition_levels_eV": {"bare": {"+3/+2, which are never the lowest together in HSE06": {"HSE06": 0.74, "HISS": 1.18, "TASK": 0.24, "r²SCAN": 0.14}, "+3/+1": {"HSE06": 0.65, "HISS": 1.08, "TASK": 0.11, "r²SCAN": 0.09}, "+2/+1, which are never the lowest together in HSE06": {"HSE06": 0.55, "HISS": 0.99, "TASK": -0.02, "r²SCAN": 0.04}, "+1/0": {"HSE06": 3.26, "HISS": 3.81, "TASK": 2.85, "r²SCAN": 2.6}, "0/−1": {"HSE06": 3.48, "HISS": 4.02, "TASK": 3.09, "r²SCAN": 2.9}}, "passivated": "No deep level was found."}, "agreement_of_the_functionals": {"spread_of_the_binding_energy_at_mid-gap": "0.27 eV, or 12% of HSE06's binding energy", "all_give_the_reaction_with_the_elements_one_sign": true, "all_give_one_effect_on_the_gap": true}, "bare_at_mid-gap_in_HSE06": [{"charge": "+1", "net_spin_moment_mu_B": 0, "atoms": [{"atom": "Ga118", "bonds_angstrom": {"N102": 1.946, "N104": 1.955, "N101": 1.956}, "bond_angles_degrees": [108.6, 110.1, 111.8], "iao_charge": 0.63, "iao_charge_in_the_clean_stack": 0.85}, {"atom": "Ga147", "bonds_angstrom": {"N238": 1.9, "N134": 1.931, "N131": 1.936}, "bond_angles_degrees": [105.8, 112.6, 113.4], "iao_charge": 0.67, "iao_charge_in_the_clean_stack": 0.84}, {"atom": "Ga146", "bonds_angstrom": {"N243": 1.911, "N128": 1.922, "N130": 1.951}, "bond_angles_degrees": [105.9, 108.5, 118.1], "iao_charge": 0.71, "iao_charge_in_the_clean_stack": 0.86}, {"atom": "Ga149", "bonds_angstrom": {"N253": 1.863, "N135": 1.9, "N123": 1.919}, "bond_angles_degrees": [108.7, 113.0, 118.0], "iao_charge": 0.77, "iao_charge_in_the_clean_stack": 0.84}], "distances_across_the_defect_angstrom": {"Ga118–Ga147": 2.98, "Ga118–Ga146": 3.03, "Ga147–Ga146": 3.09, "Ga118–Ga149": 3.24, "Ga147–Ga149": 3.32, "Ga146–Ga149": 3.37}, "largest_move_of_a_host_atom_angstrom": {"within 5 Å": 0.16, "beyond": 0.05}, "localised_orbitals": [{"eV": 3.65, "spin": "both", "filling": 0.0, "share_on_the_near_atoms": 0.69, "largest_shares": {"Ga149": 0.2, "Ga146": 0.13, "N135": 0.06, "Ga118": 0.05}}, {"eV": 4.14, "spin": "both", "filling": 0.0, "share_on_the_near_atoms": 0.67, "largest_shares": {"Ga147": 0.17, "Ga149": 0.1, "Ga146": 0.08, "Ga118": 0.06}}, {"eV": 4.19, "spin": "both", "filling": 0.0, "share_on_the_near_atoms": 0.37, "largest_shares": {"Ga147": 0.07, "Ga118": 0.06, "Ga146": 0.06, "Ga149": 0.03}}], "included_correction_for_periodic_images_eV": 0.12}], "passivated_in_HSE06": [{"charge": "+2", "net_spin_moment_mu_B": 0, "atoms": [{"atom": "Cl293", "bonds_angstrom": {"Ga146": 2.364, "Ga147": 2.365, "Ga118": 2.368, "Ga149": 2.393}, "bond_angles_degrees": [103.4, 108.6, 109.4, 110.3, 110.4, 114.2], "iao_charge": 0.05}], "new_bonds_angstrom": {"Ga118–Cl293": 2.37, "Ga146–Cl293": 2.36, "Ga147–Cl293": 2.37, "Ga149–Cl293": 2.39}, "largest_move_of_a_host_atom_angstrom": {"within 5 Å": 0.51, "beyond": 0.1}, "included_correction_for_periodic_images_eV": 0.43, "near_atoms_angstrom": {"Cl293": [0.0, 0.0, 0.0], "Ga146": [-0.63, -2.11, 0.87], "Ga147": [-1.65, 1.46, 0.85], "Ga118": [-0.07, -0.03, -2.37], "Ga149": [2.12, 0.63, 0.91], "N104": [1.75, 0.53, -2.44], "N238": [-1.41, 0.84, 2.59], "N102": [-1.46, 1.26, -2.46], "N243": [-0.27, -1.65, 2.65], "N101": [-0.56, -1.87, -2.48], "N253": [1.63, 0.4, 2.67], "Si198": [0.02, 0.01, 3.16], "N130": [0.81, -3.1, 0.08], "N134": [-0.95, 3.06, 0.18], "N123": [3.13, -0.75, 0.08], "N131": [-3.2, 0.71, 0.05], "N135": [2.22, 2.42, 0.35]}}], "charges_tried_and_not_held_with_the_passivant": {"HSE06": {"+1": "an electron lay in the stack's own empty states, wholly or in part"}, "r²SCAN": {"0": "an electron lay in the stack's own empty states, wholly or in part"}}, "run_times": ["r²SCAN relaxation in our DFT code, 33 runs (291 to 292 atoms): 58 to 1,648 s each on 16 vCPUs (AMD EPYC, AMD EPYC 9755, Intel Xeon, Intel Xeon 6975P-C).", "search of the defect's forms with the learned potential PET-MAD, 4 runs (291 to 292 atoms): 228 to 485 s each on 16 vCPUs (AMD EPYC, Intel Xeon).", "r²SCAN single point with a search for lower states in our DFT code, 6 runs (291 to 292 atoms): 137 to 422 s each on 16 vCPUs (AMD EPYC, Intel Xeon).", "r²SCAN rough single points on the proposed forms in our DFT code, 12 runs (291 to 292 atoms): 104 to 405 s each on 16 vCPUs (AMD EPYC, AMD EPYC 9755, Intel Xeon).", "relaxations with a learned potential, and not DFT, 12 runs (291 to 292 atoms): 4 to 14 s each on one shared H100.", "HSE06 relaxation in our DFT code, 4 runs (291 to 292 atoms): 342 to 893 s each on 16 vCPUs (AMD EPYC, Intel Xeon).", "HSE06 single point with a search for lower states in our DFT code (292 atoms): 37 s on one H200.", "HSE06 relaxation in our DFT code, 3 runs (291 atoms): 891 to 1,294 s each on 32 vCPUs (AMD EPYC, Intel Xeon).", "HSE06 single point with a search for lower states in our DFT code, 5 runs (291 atoms): 684 to 886 s each on 32 vCPUs (AMD EPYC, Intel Xeon).", "HISS single point with a search for lower states in our DFT code, 5 runs (291 atoms): 1,173 to 1,527 s each on 32 vCPUs (AMD EPYC 9755, Intel Xeon).", "HISS single point with a search for lower states in our DFT code (292 atoms): 59 s on one H200.", "TASK single point with a search for lower states in our DFT code, 6 runs (291 to 292 atoms): 134 to 635 s each on 16 vCPUs (AMD EPYC, AMD EPYC 9755, Intel Xeon 6975P-C, Intel Xeon Platinum 8488C).", "r²SCAN relaxation in our DFT code, 9 runs (292 atoms): 12 to 28 s each on one H100.", "r²SCAN single point with a search for lower states in our DFT code (292 atoms): 12 s on one H100.", "HSE06 relaxation in our DFT code, 2 runs (292 atoms): 23 to 53 s each on one H100.", "HSE06 single point with a search for lower states in our DFT code (292 atoms): 38 s on one H100.", "HISS single point with a search for lower states in our DFT code (292 atoms): 52 s on one H100."]}